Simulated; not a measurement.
{"formula": "Pt2Ga5", "space_group": "C2/c", "property": "electric field gradients and quadrupole couplings", "method": {"name": "r²SCAN", "program": "dft", "known_error": "These runs use's own PAW data, which differ from the ground state's."}, "notes": ["The gradients are for atoms at rest. Vzz is the tensor's principal value of largest size. A coupling is the size of eQVzz/h, for the isotope's tabulated quadrupole moment Q (Stone, IAEA, INDC(NDS)-0833, 2021). A site's number counts its element's sites in the structure's order.", "Spin–orbit coupling is left out, which can move the gradients at and beside Pt. In our tests it moved some heavy elements' by next to nothing, and Bi's in Bi₂Se₃ by over half.", "We haven't compared a gradient at Pt with measurement, so the known error doesn't cover it."], "caution": "Some of these results are doubtful; see the notes after them.", "structure": {"cell": {"a": 12.087, "b": 6.25, "c": 6.424, "beta": 96.28}, "sites": [["Pt", "8f", 0.1032, 0.2273, 0.1105], ["Ga", "4e", 0, 0.8944, 0.25], ["Ga", "8f", 0.0944, 0.3892, 0.4646], ["Ga", "8f", 0.218, 0.0402, 0.85]], "relaxed_in": "r²SCAN", "starting_structure": "a calculated one from the Alexandria database"}, "values": {"sites": {"Pt": {"Vzz_1e21_V_per_m2": 13.5, "asymmetry": 0.46, "Vzz_axis": "at 73° to its shortest bond (to Ga)"}, "Ga1": {"Vzz_1e21_V_per_m2": -4.58, "asymmetry": 0.85, "isotope": "69Ga", "quadrupole_coupling_size_MHz": 18.9, "highest_NQR_line_MHz": 10.5}, "Ga2": {"Vzz_1e21_V_per_m2": 11.9, "asymmetry": 0.87, "isotope": "69Ga", "quadrupole_coupling_size_MHz": 49.2, "highest_NQR_line_MHz": 27.5}, "Ga3": {"Vzz_1e21_V_per_m2": 11.5, "asymmetry": 0.48, "isotope": "69Ga", "quadrupole_coupling_size_MHz": 47.4, "highest_NQR_line_MHz": 24.6}}}, "ground_state": {"method": "r²SCAN", "program": "dft", "energy_above_hull_meV_per_atom": 83, "magnetic_order": "none"}, "notes_on_the_results": {"notes": ["By Löwdin's projections in the DFT code, Pt's d orbitals hold 8.95 electrons, and dxy + dx²−y² − (dxz + dyz)/2 − dz² is −0.03, with z along the axis of Vzz. These counts move charge from anions to cations, so they compare only between sites with like neighbours, and to about 0.03 electron. A positive imbalance makes Vzz more positive, but uneven p orbitals, which aren't counted, often outweigh it.", "The gradient at Pt is what is left of large parts that cancel.", "At Ga1, Ga2 and Ga3, a coarser mesh of k-points may change the gradient by up to a quarter, or by 0.04 × 10²¹ V/m² where it is small.", "Where the asymmetry is near 1, Vzz's sign and axis say little."]}, "run_times": {"this_property": ["r²SCAN single point with electric field gradients (14 atoms, 800 k-points): 23 s on 16 vCPUs (Intel Xeon).", "r²SCAN single point with electric field gradients on a coarser k-mesh as a check (14 atoms, 384 k-points): 61 s on 4 vCPUs (Intel Xeon).", "r²SCAN single point (14 atoms, 384 k-points): 17 s on 16 vCPUs (AMD EPYC).", "Together these used 15 vCPU-minutes."]}}